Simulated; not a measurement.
{"material": "amorphous Sb₅₇Te₄₃", "family": "selector and phase-change alloys", "design": {"base": "Te", "second": "Sb", "second_percent": 57, "third": null, "third_percent": 0, "fourth": null, "fourth_percent": 0}, "nominal_atomic_percent": {"Sb": 57.0, "Te": 43.0}, "method": "One cell of this glass, which learned potentials quenched from the melt and DFT then relaxed. One cell's values scatter about the glass's. The melts were cooled under a load, which was chosen to bring six trial glasses near their measured densities. So fast a quench leaves more disorder than a real glass has, and the composition may really crystallise or unmix. VASP then calculated the cells in r²SCAN+rVV10 at one k-point, without spin. A cell counts as relaxed if no force is over 0.15 eV/Å. A learned potential proposes how the ions follow a strain or a field, and directions in which it slides are pinned. That can leave one cell's modulus a fifth too high. The moduli are Voigt's averages, an upper bound. Neighbours are counted within 0.4 Å of the sum of their covalent radii but not across four-membered rings, and their means are over the atoms. The mean bond length averages each kind of bond's median. The formation energy is from the elements' crystals and molecules, whose runs had their own cutoff and k-meshes, with no correction. The electrons' responses are plain r²SCAN's. The spectrum is of independent electrons on a finer mesh, with the empty bands raised by HSE06's shift. Tauc's line is fitted where α is 100,000 to 400,000 per cm. The index is at 1550 nm, from that spectrum alone. The index leaves out the defects' absorption, below the Tauc gap or under 0.25 eV in r²SCAN. A nearly gapless cell's index can be a fifth from the others'.", "check_against_measurements": {"summary": "Against measurements on chalcogenide films and glasses, this method's mean error, and its root-mean-square error in a change, were: density 3% low and 4% (32 cases, and 1 with no value); Young's modulus 14% low and 20% (32 cases); index 7% high and 11% (18 cases); dielectric constant κ 4% high and 24% (8 cases, and 2 with no value); Tauc gap 22% low and 29% (27 cases). Over amorphous materials of all sorts, they were 1% high and 2% for 50 bond lengths, and 1% high and 13% for 53 coordination numbers. Between like materials the Tauc gap did no better than predicting no change. There were too few cases to judge dielectric constant κ. No formation energy or thermal conductivity was compared.", "properties": {"density": {"bar": "met", "least_change_taken_as_resolved": "10%"}, "Young's modulus": {"bar": "missed, with an error in a change of 20%, against a bar of 13% and 44% for predicting no change", "least_change_taken_as_resolved": "22%"}, "refractive index": {"bar": "missed, with an error in a change of 11%, against a bar of 3.5% and 22% for predicting no change", "least_change_taken_as_resolved": "13%"}, "mean bond length": {"bar": "missed, with an error in a change of 2.7% among films, against a bar of 2% and 22% for predicting no change", "least_change_taken_as_resolved": "4%"}, "mean coordination number": {"bar": "missed, with an error in a change of 13% (15% among films), against a bar of 10% and 69% for predicting no change", "least_change_taken_as_resolved": "17%"}}, "failed": {"Tauc gap, between like materials": "an error in a change of 29%, against a bar of 9% and 24% for predicting no change"}}, "atoms_in_the_cell": {"Sb": 56, "Te": 42}, "density_g_per_cm3": 6.058, "youngs_modulus_gpa": 26.303, "mean_coordination": 2.796, "mean_bond_length_angstrom": 2.91, "formation_energy_ev_per_atom": 0.048, "bulk_modulus_gpa": 21.34, "shear_modulus_gpa": 10.159, "failures": [], "structure_from_the_learned_potential": {"cubic_cell_side_angstrom": 14.75, "positions_angstrom": {"Sb": [[9.437, 5.959, 4.944], [14.679, 1.377, 0.458], [7.013, 5.434, 13.701], [1.145, 2.828, 6.521], [1.404, 8.449, 8.453], [7.111, 13.823, 7.855], [4.351, 4.547, 12.879], [6.36, 4.454, 7.667], [14.672, 12.83, 6.584], [2.495, 9.769, 1.104], [14.026, 0.162, 10.518], [10.209, 0.891, 12.594], [6.807, 1.099, 2.071], [11.316, 9.159, 2.971], [3.167, 2.98, 10.061], [14.489, 9.163, 1.642], [11.474, 9.444, 10.58], [10.972, 11.054, 5.758], [6.244, 10.733, 11.144], [9.27, 4.589, 2.309], [11.351, 5.102, 8.447], [9.773, 14.636, 7.091], [7.001, 9.066, 0.927], [12.412, 3.178, 0.698], [2.982, 6.678, 14.396], [0.953, 4.674, 2.567], [13.612, 0.729, 3.676], [12.401, 2.359, 9.386], [6.639, 5.714, 1.819], [9.069, 2.013, 3.674], [4.081, 9.848, 5.154], [8.492, 13.264, 0.969], [8.398, 9.87, 6.532], [4.095, 9.432, 9.453], [3.853, 2.256, 14.579], [8.882, 8.65, 11.612], [6.819, 0.052, 10.952], [5.403, 8.039, 7.045], [0.086, 2.184, 12.404], [13.823, 7.734, 13.906], [6.174, 0.572, 13.934], [2.57, 13.801, 0.719], [4.899, 12.648, 14.167], [10.193, 6.237, 12.447], [6.716, 12.38, 5.342], [2.442, 13.764, 5.473], [9.534, 9.776, 14.254], [0.62, 7.344, 3.676], [3.712, 5.749, 7.988], [7.42, 6.795, 9.249], [2.498, 10.157, 11.939], [1.572, 13.158, 8.978], [1.441, 7.494, 12.126], [5.299, 14.743, 4.31], [13.227, 13.62, 0.335], [12.626, 6.99, 4.861]], "Te": [[0.79, 12.265, 13.915], [5.077, 3.379, 2.386], [6.509, 5.954, 5.21], [12.123, 13.544, 11.982], [13.756, 12.716, 3.136], [6.315, 11.655, 1.956], [2.701, 0.975, 12.06], [9.873, 7.678, 7.86], [0.448, 4.892, 14.501], [8.58, 8.798, 3.826], [4.666, 6.81, 10.685], [8.308, 2.999, 14.217], [10.688, 7.385, 0.859], [12.866, 9.084, 6.819], [11.349, 12.494, 8.139], [12.587, 6.833, 10.879], [10.785, 11.645, 1.596], [9.227, 13.359, 4.436], [13.058, 4.002, 3.415], [2.86, 4.834, 5.328], [12.605, 10.239, 13.093], [13.425, 0.694, 6.58], [6.002, 2.697, 10.442], [8.219, 11.532, 9.289], [1.689, 1.306, 3.897], [0.349, 10.656, 10.027], [0.249, 3.806, 9.478], [3.692, 7.931, 2.969], [6.828, 1.788, 5.857], [8.513, 12.488, 12.99], [9.561, 1.214, 9.821], [5.196, 8.64, 13.53], [2.807, 12.0, 3.006], [9.962, 3.547, 6.457], [11.904, 3.199, 12.156], [3.959, 11.954, 7.706], [8.89, 4.699, 10.513], [3.12, 1.08, 7.773], [10.812, 0.895, 1.348], [1.272, 9.732, 5.951], [4.472, 13.005, 11.168], [13.833, 5.439, 6.96]]}}, "structure_relaxed_by_dft": {"cubic_cell_side_angstrom": 14.945, "positions_angstrom": {"Sb": [[9.498, 6.193, 5.081], [14.867, 1.275, 0.423], [7.106, 5.497, 13.905], [1.321, 2.81, 6.56], [1.436, 8.464, 8.795], [7.158, 13.938, 7.688], [4.456, 4.644, 13.14], [6.46, 4.508, 7.772], [0.109, 12.945, 6.724], [2.5, 9.854, 1.27], [14.269, 0.135, 10.61], [10.452, 0.899, 12.636], [7.086, 1.319, 1.777], [11.231, 9.223, 2.932], [3.269, 2.986, 10.178], [14.658, 9.248, 1.785], [11.698, 9.613, 10.84], [11.057, 11.024, 5.834], [6.342, 10.925, 11.286], [9.35, 4.726, 2.47], [11.589, 5.243, 8.543], [9.852, 14.717, 6.991], [7.047, 9.202, 0.863], [12.715, 3.2, 0.636], [3.104, 6.704, 14.702], [0.832, 4.676, 2.677], [13.806, 0.732, 3.936], [12.803, 2.708, 9.518], [6.709, 5.793, 1.814], [9.306, 2.116, 3.749], [4.036, 9.914, 5.435], [8.748, 13.562, 0.869], [8.388, 9.963, 6.66], [4.084, 9.513, 9.797], [3.75, 2.352, 14.837], [9.05, 8.771, 11.775], [7.264, 0.084, 10.393], [5.334, 8.037, 7.279], [0.171, 2.097, 12.557], [14.013, 7.829, 14.213], [6.045, 0.794, 14.017], [2.63, 13.999, 0.926], [4.906, 13.07, 14.207], [10.38, 6.319, 12.559], [6.667, 12.462, 4.637], [2.648, 13.919, 5.656], [9.574, 10.003, 14.37], [0.566, 7.365, 3.807], [3.698, 5.705, 8.027], [7.359, 6.769, 9.464], [2.485, 10.247, 12.21], [1.582, 13.258, 9.266], [1.437, 7.57, 12.474], [5.385, 0.035, 3.917], [13.356, 13.759, 0.488], [12.759, 7.036, 4.914]], "Te": [[0.827, 12.512, 14.33], [5.219, 3.462, 2.415], [6.58, 6.205, 5.356], [12.398, 13.74, 12.204], [14.055, 12.965, 3.277], [6.452, 11.889, 1.77], [2.829, 1.004, 12.239], [9.667, 7.793, 7.999], [0.511, 4.955, 14.794], [8.508, 8.976, 3.86], [4.426, 6.818, 10.833], [8.619, 3.206, 14.524], [10.597, 7.533, 0.794], [12.899, 9.116, 6.913], [11.441, 12.602, 8.108], [12.764, 6.937, 10.994], [10.851, 11.785, 1.703], [9.335, 13.404, 4.454], [13.046, 4.058, 3.362], [2.998, 4.78, 5.314], [12.771, 10.359, 13.37], [13.739, 0.571, 6.774], [6.132, 2.697, 10.464], [8.209, 11.731, 9.354], [1.689, 1.364, 4.059], [0.353, 10.769, 10.267], [0.326, 4.149, 9.807], [3.769, 8.098, 3.089], [6.917, 1.635, 5.646], [8.723, 12.717, 13.185], [9.885, 1.12, 9.823], [5.184, 8.714, 13.728], [2.943, 12.087, 3.163], [9.861, 3.803, 6.645], [12.151, 3.235, 12.287], [3.946, 12.055, 7.763], [9.053, 4.759, 10.634], [3.261, 1.08, 7.94], [10.954, 0.975, 1.173], [1.296, 9.68, 6.256], [4.566, 13.185, 11.314], [14.0, 5.425, 6.952]]}}, "run_times": ["melt and quench on a learned NEP in LAMMPS, and an anneal on PET-MAD-S 1.6, 6 runs (98 to 102 atoms): 632 to 1,019 s each on 4 vCPUs (AMD EPYC, Intel Xeon).", "r²SCAN+rVV10 relaxation in VASP, 6 runs (98 to 102 atoms): 863 to 1,733 s each on 16 vCPUs (AMD EPYC, Intel Xeon).", "r²SCAN response to a field in VASP, with no result, 3 runs: 85 to 3,987 s each on 16 vCPUs (AMD EPYC, Intel Xeon).", "r²SCAN+rVV10 elastic constants in VASP, 6 runs (98 to 102 atoms): 1,463 to 2,861 s each on 16 vCPUs (AMD EPYC, Intel Xeon).", "HSE06 levels in VASP, 4 runs (98 to 102 atoms): 159 to 315 s each on 16 vCPUs (AMD EPYC, Intel Xeon).", "r²SCAN optical spectrum in VASP, 4 runs (98 to 102 atoms): 394 to 670 s each on 16 vCPUs (AMD EPYC, Intel Xeon).", "r²SCAN response to a field in VASP (98 atoms): 11,306 s on 16 vCPUs (Intel Xeon)."]}